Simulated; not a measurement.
{"formula": "Sc3As2", "space_group": "Pnma", "property": "magnetic moments under pressure", "method": {"name": "r²SCAN, from cells of slightly less and more volume with the shape and atoms relaxed, at 0 K", "program": "dft", "known_error": "In our tests of r²SCAN on three strongly magnetic metals, the net moment's fall with pressure was within 12% of the measured one in two of them, but three times too small in YFe₂, and in 29 crystals whose d ln m/d ln V was 1 or more, another meta-GGA found no magnetic order in half, and typically differed by a factor of two in the rest."}, "notes": ["The remaining notes are on the crystal's structure and ground state.", "A real form can lie above another if it is made at high pressure or temperature. DFT can also misrank two forms, as r²SCAN puts rutile above anatase, and hcp Co above bcc."], "caution": "The crystal's structure or ground state is in some doubt; see the notes after the results.", "values": {"log_moment_slope_with_log_volume": 0.66, "hydrostatic_bulk_modulus_GPa": 90.5}, "structure": {"cell": {"a": 10.419, "b": 3.827, "c": 10.317}, "sites": [["Sc", "4c", 0.0474, 0.25, 0.1333], ["Sc", "4c", 0.2243, 0.25, 0.7972], ["Sc", "4c", 0.3715, 0.25, 0.0635], ["As", "4c", 0.3134, 0.25, 0.4962], ["As", "4c", 0.4864, 0.25, 0.8219]], "relaxed_in": "r²SCAN", "starting_structure": "a measured one from the Crystallography Open Database"}, "ground_state": {"method": "r²SCAN", "program": "dft", "energy_above_hull_meV_per_atom": 9, "magnetic_order": "ferromagnetic", "kind_of_order_is_decided_in_this_method": false}, "notes_on_the_results": {"notes": ["With 2% less and more volume (steps of 0.02 in ln V), and the shape and atoms relaxed, in the same magnetic order, the pressure changes by +1.89 and −1.74 GPa, which is a bulk modulus of 90.5 GPa. Each 1% of volume changes a by 0.27%, b by 0.33% and c by 0.40%.", "The integral of the spin density's size, which is 0.18 μB per atom, changes by −1.18% when squeezed and by +1.45% when stretched, so d ln m/d ln V is 0.66. The net moment changes by −0.005 and +0.007 μB per formula unit.", "The remaining notes are on the crystal's structure and ground state.", "The crystal lies 9 meV per atom above another structure of this formula, one from the Materials Project in space group Pnma too but with its atoms arranged differently.", "The magnetic order is undecided, since the lowest states are too close to rank with confidence. DFT often gives a metal weak moments that the real one lacks, so this one's may not be real."]}, "run_times": {"this_property": ["r²SCAN relaxation in a fixed cell, 6 runs (20 atoms, 224 k-points, spin-polarised): from 63 s (1 step) to 2.1 min (4 steps) on 16 vCPUs (AMD EPYC), summing to 11 min."]}}